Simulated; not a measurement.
{"formula": "BaCm2Si3O10", "space_group": "P2_1/m", "property": "electric field gradients and quadrupole couplings", "method": {"name": "r²SCAN", "program": "dft", "known_error": "In our tests on 74 crystals, none a known magnet or with a U, 83 quadrupole couplings lay typically 10% from the measured ones, but small ones can be far off, and in four salts with nearly degenerate d orbitals Fe's Mössbauer splittings were mostly 1.6 to 3 times too large."}, "notes": ["The gradients are for atoms at rest. Vzz is the tensor's principal value of largest size. A coupling is the size of eQVzz/h, for the isotope's tabulated quadrupole moment Q (Stone, IAEA, INDC(NDS)-0833, 2021). A site's number counts its element's sites in the structure's order.", "Spin–orbit coupling is left out, which can move the gradients at and beside Cm. In our tests it moved some heavy elements' by next to nothing, and Bi's in Bi₂Se₃ by over half.", "The gradients are those of the magnetic state, whose order, uneven filling of the orbitals or slight distortion can give a site a gradient or an asymmetry that the structure's symmetry forbids. Where it makes a site's atoms differ, the largest is given. An NQR line leaves out the hyperfine field of that order, which would split it.", "The remaining notes are on the crystal's structure and ground state.", "Nearly all the compounds of Cm from which the hull is built are copies of like elements' compounds, so a missing competing phase is likelier than usual.", "The gap in r²SCAN is typically 20 to 30% too narrow, by our tests.", "With spin–orbit coupling a gap in r²SCAN is usually too narrow, so it needn't be nearer the real one than the gap without.", "r²SCAN can choose the wrong magnetic order, or give one to a crystal that really has none."], "structure": {"cell": {"a": 5.489, "b": 12.302, "c": 7.031, "beta": 106.37}, "sites": [["Ba", "2e", 0.2325, 0.25, 0.4845], ["Cm", "4f", 0.1651, 0.5955, 0.1913], ["Si", "2e", 0.4111, 0.25, 0.0098], ["Si", "4f", 0.304, 0.5669, 0.7162], ["O", "2e", 0.1227, 0.25, 0.8665], ["O", "2e", 0.6125, 0.25, 0.8811], ["O", "4f", 0.0998, 0.5588, 0.8458], ["O", "4f", 0.1744, 0.6298, 0.5117], ["O", "4f", 0.4155, 0.0509, 0.6859], ["O", "4f", 0.4492, 0.1428, 0.1561]], "relaxed_in": "r²SCAN", "starting_structure": "a guess, made by putting other elements into another crystal's structure, with its cell estimated from like compounds, by learned potentials and a fit to DFT's volumes"}, "values": {"sites": {"Ba": {"Vzz_1e21_V_per_m2": 7.91, "asymmetry": 0.09, "isotope": "137Ba", "quadrupole_coupling_size_MHz": 45.1, "highest_NQR_line_MHz": 22.6}, "Cm": {"Vzz_1e21_V_per_m2": null}, "Si1": {"Vzz_1e21_V_per_m2": 1.92, "asymmetry": 0.65}, "Si2": {"Vzz_1e21_V_per_m2": 3.17, "asymmetry": 0.54}, "O1": {"Vzz_1e21_V_per_m2": 4.65, "asymmetry": 0.16, "Vzz_axis": "towards a neighbouring Si", "isotope": "17O", "quadrupole_coupling_size_MHz": 2.88, "highest_NQR_line_MHz": 0.858}, "O2": {"Vzz_1e21_V_per_m2": 5.05, "asymmetry": 0.05, "Vzz_axis": "towards a neighbouring Si", "isotope": "17O", "quadrupole_coupling_size_MHz": 3.12, "highest_NQR_line_MHz": 0.936}, "O3": {"Vzz_1e21_V_per_m2": 4.29, "asymmetry": 0.05, "Vzz_axis": "towards a neighbouring Si", "isotope": "17O", "quadrupole_coupling_size_MHz": 2.66, "highest_NQR_line_MHz": 0.797}, "O4": {"Vzz_1e21_V_per_m2": 4.21, "asymmetry": 0.16, "Vzz_axis": "towards a neighbouring Si", "isotope": "17O", "quadrupole_coupling_size_MHz": 2.61, "highest_NQR_line_MHz": 0.778}, "O5": {"Vzz_1e21_V_per_m2": 4.44, "asymmetry": 0.36, "Vzz_axis": "towards a neighbouring Si", "isotope": "17O", "quadrupole_coupling_size_MHz": 2.75, "highest_NQR_line_MHz": 0.805}, "O6": {"Vzz_1e21_V_per_m2": 7.87, "asymmetry": 0.37, "Vzz_axis": "at 21° to its shortest bond (to Si)", "isotope": "17O", "quadrupole_coupling_size_MHz": 4.87, "highest_NQR_line_MHz": 1.42}}}, "ground_state": {"method": "r²SCAN", "program": "dft", "energy_above_hull_meV_per_atom": 14, "magnetic_order": "antiferromagnetic"}, "notes_on_the_results": {"notes": ["In 10²¹ V/m², Vzz comes out as +25.7 (asymmetry 0.53) at Cm. That isn't given as a value, since the f shell may be partly filled, and this calculation can't be relied on for which of its orbitals are filled.", "By Löwdin's projections, O1's p orbital along the axis of Vzz holds 1.62 electrons, and the two across it 1.74 each on average; O2's p orbital along the axis of Vzz holds 1.62 electrons, and the two across it 1.74 each on average; O6's p orbital along the axis of Vzz holds 1.59 electrons, and the two across it 1.79 each on average. These counts move charge from anions to cations, so they compare only between sites with like neighbours, and to about 0.03 electron. In our tests such counts followed large changes of a gradient, but not always those of about 10%."]}, "run_times": {"this_property": ["r²SCAN single point with electric field gradients (32 atoms, 80 k-points, spin-polarised): 1.9 min on 16 vCPUs (Intel Xeon).", "r²SCAN single point (32 atoms, 80 k-points, spin-polarised): 2.8 min on 16 vCPUs (Intel Xeon).", "Together these used 74 vCPU-minutes."]}}